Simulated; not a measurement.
{"property": "adsorption energy", "adsorbate": "BCl3", "adsorbate_name": "boron trichloride", "adsorbate_formula": "BCl3", "surface": "Cu(100), with half a layer of Cl in fourfold hollows (c(2×2))", "definition": "The energy of the slab with one adsorbate, less those of the relaxed clean slab and the free adsorbate, so that a negative one means binding. It has no zero-point, thermal or spin–orbit term.", "method": "Plane-wave PAW DFT, with a dipole correction and Gaussian smearing of 0.2 eV, extrapolated to none. r²SCAN+rVV10 relaxed the slabs at a cutoff of 570 eV with a shifted 2×2 mesh, and their energies are single points with a shifted 4×4 mesh. rev-vdW-DF2 and vdW-DF2 each relaxed the lowest structure and its references again, with no search of its own (so a looser form may be lower in it) and with the slab scaled to its own lattice, at 510 eV (570 for vdW-DF2). The free adsorbate is in a box, at Γ with 0.01 eV of smearing. The DFT code's cutoffs are the middle of a smooth edge, and its single points have its search for lower electronic states. The slab's runs have no spin.", "slab": "The slab was cut from the bulk crystal, with 4 atomic layers. The lowest 2 are held at the bulk's places. Its cell has 64 Cu and 8 Cl, and one adsorbate on one side, which is 0.99 per nm².", "search": "The learned potential PET-MAD with D3 and another learned potential proposed poses from 208 starts and 48 further moves. DFT took a few steps in 10 trials, and went on to relax 3. The search was for the whole molecule, and didn't look for its reactions, whose products may lie much lower. Starts were put in contact, so a barrier may lie between the gas and a structure here.", "known_errors": "This sort of face wasn't checked against measurements. On others r²SCAN+rVV10 mostly bound small adsorbates too strongly, with mean errors of 23% for atoms, radicals and CO on bare metals, 31% for other molecules there and 41% on bare conducting compounds. Against the RPA on its own structures, on Cu, Ru, Mo and TiN, r²SCAN+rVV10 bound molecules more strongly by 0.42 eV on average (44%, in 38 cases), and atoms and radicals by 0.45 eV (12%, in 17). rev-vdW-DF2 did so by 21% and 13%. In 70 random cases, two searches that were at least as thorough as this one differed by over 0.05 eV in five (by up to 1.2 eV, or about 50%), and in a sixth only one of them found a minimum with the molecule whole. So a lower structure is missed in a few per cent or more. In 25 cases, 1.3 to 2 times the area moved the energy by 0.02 eV on average (1%), and 0.19 at most. On ten metallic faces two more held layers moved CO's and O's energies by 0.06 eV on average (2%), and by 0.13 at most.", "adsorption_energy_eV": {"r²SCAN+rVV10": -0.33, "rev-vdW-DF2": -0.29, "vdW-DF2": -0.32}, "agreement": "The 3 functionals agree on the sign. They span 0.04 eV, or 12% of r²SCAN+rVV10's value.", "in_r²SCAN+rVV10": {"geometry": {"about": "A bond here is a distance within 0.4 Å of the sum of two covalent radii, or 0.3 Å with H.", "binding": "No atom of it is within bonding distance of the surface, and it has no ordinary hydrogen bond.", "pair_that_comes_nearest_to_a_bond_ang": {"adsorbate B to surface Cl": 3.22}, "height_of_its_lowest_Cl_over_the_outermost_Cl_ang": 2.82, "its_most_changed_bonds_free_and_adsorbed_ang": {"B–Cl": [[1.739, 1.742], [1.739, 1.742], [1.739, 1.74]]}, "largest_move_in_the_slab_but_for_H_ang": {"Cl": 0.02}, "shortest_distance_to_its_periodic_images_ang": 7.3}, "parts_of_the_energy_eV": {"straining_the_slab": 0.0, "straining_the_adsorbate": 0.0, "joining_the_two_in_those_shapes": -0.33}, "rVV10's_term_within_the_whole_eV": -0.25, "bader_charges_e": {"net_on_the_adsorbate's_atoms": 0.0}, "dipole_of_the_free_adsorbate_debye": 0.0, "work_function_clean_and_covered_eV": [5.36, 5.38], "vibrations": {"about": "Harmonic and unscaled. The slab is fixed. Modes against the surface are rough, and those under 100 cm⁻¹ aren't listed.", "free_per_cm": [956, 953, 471, 455, 254, 254], "adsorbed_per_cm": [944, 938, 467, 439, 254, 254], "change_of_zero_point_energy_on_adsorption_eV": 0.01}, "other_relaxed_structures": [{"binding": "No atom of it is within bonding distance of the surface, and it has no ordinary hydrogen bond.", "energy_from_the_same_zero_eV": -0.29}], "structure": {"about": "In Å, from the slab's nearest atom, with z along the outward normal.", "cell_ang": [[10.07, 0.0, 0.0], [0.0, 10.07, 0.0], [0.0, 0.0, 28.0]], "adsorbate": ["B 0.68 0.67 3.08", "Cl -0.49 -0.51 3.58", "Cl 2.34 0.20 2.84", "Cl 0.20 2.33 2.85"], "nearest_atoms_of_the_slab": ["Cl 0.00 0.00 0.00", "Cl 2.53 2.53 0.00", "Cl 5.04 0.00 0.02", "Cl 2.52 -2.51 0.02", "Cl 0.00 5.04 0.02", "Cl -2.51 2.52 0.02", "Cl -2.51 -2.51 0.02", "Cu 1.26 1.26 -1.64", "Cu 3.78 1.26 -1.63", "Cu 1.26 3.78 -1.63"]}}, "as_the_other_functionals_relaxed_it": {"rev-vdW-DF2": {"lattice_longer_by_percent": 1.3, "distance_from_its_B_to_Cl_ang": 3.27}, "vdW-DF2": {"lattice_longer_by_percent": 5.4, "distance_from_its_B_to_Cl_ang": 3.38}}, "orbital_levels_from_the_vacuum_eV": {"about": "An empty level within 1.2 eV of the vacuum is left out.", "r²SCAN+rVV10": {"free_adsorbate": {"highest_filled": -8.0, "lowest_empty": -2.4}}}, "runs_below": "They are those on the slab with its adsorbate, and any that ran out of memory. The references' had like inputs, and are left out with their warnings. The first steps were stopped after six on purpose, which the DFT code can call a failure.", "run_times": ["relaxations with a learned potential, and not DFT (76 atoms): 27 s on one shared H100.", "search for poses with the learned potential PET-MAD-S 1.6.0 and D3 (76 atoms): 1,416 s on 16 vCPUs (AMD EPYC).", "r²SCAN+rVV10 first steps from several poses in the DFT code, 3 runs (76 atoms): 756 to 1,094 s each on 8 vCPUs (AMD EPYC, Intel Xeon).", "r²SCAN+rVV10 relaxation, 2 runs (76 atoms): 430 to 697 s each on 8 vCPUs (Intel Xeon).", "r²SCAN+rVV10 forces at displaced structures, for vibrations, in the DFT code (76 atoms): 1,915 s on 8 vCPUs (AMD EPYC).", "r²SCAN+rVV10 single point, 2 runs (76 atoms): 371 to 878 s each on 16 vCPUs (Intel Xeon).", "rev-vdW-DF2 relaxation (76 atoms): 212 s on 8 vCPUs (AMD EPYC).", "rev-vdW-DF2 single point (76 atoms): 148 s on 16 vCPUs (Intel Xeon).", "vdW-DF2 relaxation (76 atoms): 657 s on 8 vCPUs (AMD EPYC).", "vdW-DF2 single point (76 atoms): 86 s on 16 vCPUs (AMD EPYC)."]}